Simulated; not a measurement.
{"formula": "TiCoNiIn", "space_group": "F-43m", "property": "Bader charges", "method": {"name": "r²SCAN, with Bader's analysis of the density", "program": "our DFT code", "known_error": "In our tests on over 100 crystals, our DFT code's and VASP's mean charges of an element differed by 0.01 e in the median, and by about 0.3 e at most, in perchlorates, where our DFT code's match a calculation with all the electrons."}, "notes": ["A Bader charge is not an oxidation state: in a salt it's usually smaller, and in an alloy it also counts how the atoms share the space.", "Our own script averages the atoms' charges, and gives any maximum of the density on a bond between two like atoms of a non-metal or metalloid to those atoms.", "Electrons between the atoms, as in an electride, count as an atom's unless the density has a maximum there.", "The remaining notes are on the crystal's structure and ground state.", "r²SCAN puts the magnetic metals Cr, Fe and Co too low in energy beside many of their compounds, so one that has been made can seem unstable, most of all where that element is among its competing phases.", "r²SCAN can give a metal moments that are too large, or that the real one lacks, and can choose the wrong order."], "values": {"mean_charges_e": {"Ti": 1.35, "Co": -0.57, "Ni": -0.8, "In": 0.02}, "mean_basin_volumes_Å3": {"Ti": 10.2, "Co": 14.6, "Ni": 15.0, "In": 16.7}}, "structure": {"cell": {"a": 6.091}, "sites": [["Ti", "4a", 0, 0, 0], ["Co", "4c", 0.25, 0.25, 0.25], ["Ni", "4d", 0.75, 0.75, 0.75], ["In", "4b", 0.5, 0.5, 0.5]], "relaxed_in": "r²SCAN", "starting_structure": "a calculated one from the Open Quantum Materials Database"}, "ground_state": {"method": "r²SCAN", "program": "our DFT code", "energy_above_hull_meV_per_atom": 10, "magnetic_order": "ferromagnetic"}, "run_times": {"this_property": ["Our DFT code, r²SCAN single point with Bader charges (4 atoms, 16×16×16 k-mesh, spin-polarised): 66 s on 4 vCPUs (AMD EPYC)."]}}